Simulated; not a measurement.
{"formula": "Sr4PdTl3", "space_group": "P4/mmm", "property": "vacancy", "of": {"defect": "Pd vacancy", "charge": 0}, "method": {"name": "r²SCAN supercell, relaxed in a fixed cell", "program": "dft", "known_error": "In 25 pure metals the vacancy's energy was 0.3 eV from the measured one on average and up to 1.1 eV off; no alloy or metallic compound was checked, and of magnetic compounds only two oxides, whose O vacancies were 0.3 and 0.9 eV too high."}, "notes": ["It is in an antiferromagnetic supercell of 64 atoms that repeats every 11.2 Å.", "In the compound the chemical potential of Pd is at most its element's, and wherever it is lower, the vacancy costs less by as much.", "The values leave out spin–orbit coupling."], "caution": "The crystal's structure or ground state is in some doubt; see the notes after the results.", "values": {"formation_energy_with_its_atom_put_in_its_element_eV": 0.93, "the_same_with_no_atom_moved_eV": 1.0, "element_as": "fcc Pd (space group Fm-3m, ferromagnetic in r²SCAN, unlike the real metal; the moments lower that metal by about 10 meV per Pd atom)", "change_of_net_moment_muB": 0.0}, "structure": {"cell": {"a": 3.97, "c": 16.024}, "sites": [["Sr", "2g", 0, 0, 0.1108], ["Sr", "2g", 0, 0, 0.3703], ["Pd", "1c", 0.5, 0.5, 0], ["Tl", "1d", 0.5, 0.5, 0.5], ["Tl", "2h", 0.5, 0.5, 0.239]], "relaxed_in": "r²SCAN", "starting_structure": "a calculated one from the Alexandria database"}, "ground_state": {"method": "r²SCAN", "program": "dft", "energy_above_hull_meV_per_atom": 38, "magnetic_order": "antiferromagnetic"}, "notes_on_the_results": {"notes": ["Relaxing moves the nearest atoms: 8 Sr by 0.07 Å outwards; 2 Tl by 0.02 Å inwards; 4 Pd by 0.03 Å inwards.", "A learned potential (PET-OMat) gave DFT its first guess, and found no other low minimum by pushing the atoms around this vacancy.", "The remaining notes are on the crystal's structure and ground state.", "Only some starts reach its moments, and DFT often gives such a metal moments that the real one lacks, so this one's may not be real."]}, "run_times": {"this_property": ["The learned potential PET-OMat, relaxations of a supercell with a vacancy (63 atoms, 1 defect position): 41 s on 16 vCPUs (AMD EPYC).", "r²SCAN relaxation in a fixed cell, 2 runs (12 k-points, spin-polarised, 3 steps): 4.4 min (64 atoms) and 7.8 min (63 atoms) on 16 vCPUs (Intel Xeon).", "r²SCAN single point, 2 runs (spin-polarised): 2.6 min (16 atoms, 300 k-points) and 6.3 min (63 atoms, 12 k-points) on 16 vCPUs (Intel Xeon).", "r²SCAN single point (16 atoms, 48 k-points, spin-polarised): 2.9 min on 4 vCPUs (Intel Xeon).", "r²SCAN single point, 2 runs (75 k-points, spin-polarised): 12 min (64 atoms) and 14 min (63 atoms) on 32 vCPUs (Intel Xeon).", "Together these used 20 vCPU-hours.", "Its runs, timed or not, include those on the perfect crystal, but not any shared ones behind its element's energy."]}}